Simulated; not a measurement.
{"formula": "LaCoBN", "space_group": "P4/nmm", "property": "electric field gradients and quadrupole couplings", "method": {"name": "r²SCAN", "program": "dft", "known_error": "In our tests on 74 crystals, 83 quadrupole couplings of various elements lay typically 10% from the measured ones, and within 25% four times in five, though small ones can be far off."}, "notes": ["The gradients are for atoms at rest. Vzz is the tensor's principal value of largest size. A coupling is the size of eQVzz/h, for the isotope's tabulated quadrupole moment Q (Stone, IAEA, INDC(NDS)-0833, 2021).", "The remaining notes are on the crystal's structure and ground state.", "r²SCAN puts the magnetic metals Cr, Fe and Co too low in energy beside many of their compounds, so this crystal's energy above the hull may be too high."], "caution": "Some of these results are doubtful; see the notes after them.", "values": {"sites": {"La": {"Vzz_1e21_V_per_m2": 0.48, "asymmetry": 0.0, "isotope": "139La", "quadrupole_coupling_size_MHz": 2.37, "highest_NQR_line_MHz": 0.509}, "Co": {"Vzz_1e21_V_per_m2": 4.5, "asymmetry": 0.0, "isotope": "59Co", "quadrupole_coupling_size_MHz": 45.7, "highest_NQR_line_MHz": 9.8}, "B": {"Vzz_1e21_V_per_m2": -1.12, "asymmetry": 0.0, "Vzz_axis": "along c (towards a neighbouring N)", "isotope": "11B", "quadrupole_coupling_size_MHz": 1.1, "highest_NQR_line_MHz": 0.55}, "N": {"Vzz_1e21_V_per_m2": 0.23, "asymmetry": 0.0, "isotope": "14N", "quadrupole_coupling_size_MHz": 0.115, "highest_NQR_line_MHz": 0.087}}}, "structure": {"origin_choice": 2, "cell": {"a": 3.722, "c": 7.367}, "sites": [["La", "2c", 0.25, 0.25, 0.3173], ["Co", "2a", 0.75, 0.25, 0], ["B", "2c", 0.25, 0.25, 0.8673], ["N", "2c", 0.25, 0.25, 0.6654]], "relaxed_in": "r²SCAN", "starting_structure": "a calculated one, made by putting other elements into a structure from the Materials Project or the Crystallography Open Database and relaxing it with the learned potential PET-OMat"}, "ground_state": {"method": "r²SCAN", "program": "dft", "energy_above_hull_meV_per_atom": 21, "magnetic_order": "none"}, "notes_on_the_results": {"notes": ["By Löwdin's projections, B's p orbital along the axis of Vzz holds 0.87 electrons, and the two across it 0.84 each on average. These counts move charge from anions to cations, so they compare only between sites with like neighbours, and to about 0.03 electron. In our tests an imbalance of under 0.2 electron followed the gradient poorly.", "At La, Co and N, a coarser mesh of k-points may change the gradient by up to a quarter, or by 0.04 × 10²¹ V/m² where it is small."]}, "run_times": {"this_property": ["r²SCAN single point with electric field gradients (8 atoms, 3,872 k-points): 11 s on 16 vCPUs (AMD EPYC).", "r²SCAN single point with electric field gradients (8 atoms, 1,728 k-points): 25 s on 4 vCPUs (AMD EPYC).", "r²SCAN single point (8 atoms, 968 k-points): 21 s on 4 vCPUs (AMD EPYC).", "Together these used 6.0 vCPU-minutes."]}}